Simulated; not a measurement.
{"formula": "C11H11NO3S", "space_group": "P-1", "property": "refractive index and optical absorption", "method": {"name": "r²SCAN+rVV10 by independent particles, moved to HSE06's gap, without excitons, local fields, phonons or spin–orbit coupling", "program": "dft", "known_error": "In our tests on three crystals of molecules or rare-gas atoms the refractive index was 6 to 9% too high, partly because their relaxed cells are denser than the measured ones."}, "notes": ["Local fields, which are strong in a molecule or a molecular ion, would lower the index most along its bonds, and can halve the birefringence, though they hardly changed a carbonate's.", "The onsets rest on HSE06's gap, which is too narrow in such crystals, and leave out excitons, which lower a real edge and so take back much of that error, or reverse it. In our two tests, that gap lay 0.3 and 0.4 eV above the measured edge of absorption.", "Coordinates of k are in the reciprocal axes of the conventional cell.", "The remaining notes are on the crystal's structure and ground state.", "In a crystal of molecules, the gap in r²SCAN+rVV10 was typically 35 to 45% narrower than by G₀W₀ in our tests."], "structure": {"cell": {"a": 7.151, "b": 7.211, "c": 10.277, "alpha": 84.33, "beta": 84.67, "gamma": 70.12}, "sites": [["C", "2i", 0.0445, 0.1792, 0.0911], ["C", "2i", 0.0559, 0.3042, 0.8277], ["C", "2i", 0.1243, 0.6335, 0.0984], ["C", "2i", 0.1286, 0.697, 0.9667], ["C", "2i", 0.1701, 0.0011, 0.3035], ["C", "2i", 0.1814, 0.7963, 0.7266], ["C", "2i", 0.1839, 0.2662, 0.4423], ["C", "2i", 0.2246, 0.1173, 0.0168], ["C", "2i", 0.2282, 0.181, 0.8847], ["C", "2i", 0.2995, 0.111, 0.346], ["C", "2i", 0.3129, 0.3783, 0.4753], ["H", "2i", 0.0631, 0.3515, 0.7247], ["H", "2i", 0.0513, 0.3691, 0.3976], ["H", "2i", 0.1002, 0.9426, 0.3889], ["H", "2i", 0.1396, 0.1928, 0.5316], ["H", "2i", 0.258, 0.5387, 0.1433], ["H", "2i", 0.259, 0.8765, 0.2471], ["H", "2i", 0.358, 0.0195, 0.0607], ["H", "2i", 0.3662, 0.135, 0.8241], ["H", "2i", 0.357, 0.1825, 0.2603], ["H", "2i", 0.4272, 0.0028, 0.3922], ["H", "2i", 0.4439, 0.5618, 0.4019], ["O", "2i", 0.2425, 0.8253, 0.6145], ["O", "2i", 0.3392, 0.5045, 0.3805], ["O", "2i", 0.3902, 0.3497, 0.5809], ["N", "2i", 0.0119, 0.1285, 0.2228], ["S", "2i", 0.3319, 0.6462, 0.853]], "relaxed_in": "r²SCAN+rVV10", "starting_structure": "a measured one from the Crystallography Open Database"}, "values": {"refractive_index_at_long_wavelengths": 1.8, "electronic_permittivity": 3.25, "refractive_index_at_589_nm": 1.85, "refractive_index_at_589_nm_by_polarisation": {"at 17° from b": 1.59, "at 35° from a": 1.89, "at 25° from c": 2.04}, "birefringence_at_long_wavelengths": 0.395, "birefringence_at_589_nm": 0.45, "abbe_number": 23, "onset_of_direct_absorption_at_1_per_μm_eV": 4.51, "onset_above_band_gap_eV": 0.02, "onset_of_direct_absorption_at_10_per_μm_eV": 4.53, "direct_absorption_at_589_nm_per_μm": 0, "efficiency_of_an_ideal_solar_cell_0.5_μm_thick_by_direct_absorption_percent": 0.0}, "ground_state": {"method": "r²SCAN+rVV10", "program": "dft", "energy_above_hull_meV_per_atom": 155, "magnetic_order": "none"}, "notes_on_the_results": {"notes": ["Every transition is moved up by 0.76 eV, which makes the least direct gap 4.51 eV, as in HSE06. The band gap in HSE06 is 4.49 eV, and without phonons nothing is absorbed between the two.", "The transition across r²SCAN+rVV10's least direct gap, at a point near k = (0.29, −0.07, 0.44), is weak: its Kane energy 2|p|²/m is 0.56 eV, as a mean over polarisations. The first transition at that point whose mean Kane energy is 1 eV or more lies 0.68 eV higher. But absorption is strong just above that gap, so the transition across the least direct gap doesn't describe the edge.", "Some polarisation reaches 1 per μm at 4.51 eV, and at 4.67 eV all of them do, a spread of 0.15 eV. The first polarisation lies at 39° from c and the last at 39° from b, 90° apart.", "Up to 12 eV, the mean ε₂, smoothed by 0.1 eV, has 5 peaks, of which the lowest in energy and the most prominent are 4.1 at 5.0 eV, 4.1 at 5.5 eV, 1.5 at 6.7 eV and 2.3 at 7.8 eV.", "The remaining notes are on the crystal's structure and ground state.", "Its volume ends 7% smaller than in the measured structure from which it began. The calculation leaves out thermal and zero-point expansion."]}, "run_times": {"this_property": ["HSE06 single point with band energies (54 atoms, 12 k-points, bands at 8 k-points): 21 s on 16 vCPUs (AMD EPYC).", "r²SCAN+rVV10 single point with independent-particle optics (54 atoms, 48 k-points, 209 bands, k·p interpolation between the k-points): 56 s on 16 vCPUs (AMD EPYC).", "r²SCAN+rVV10 single point with independent-particle optics (54 atoms, 48 k-points, 1 k-point for the optics, 80 empty bands): 26 s on 16 vCPUs (AMD EPYC).", "Together these used 27 vCPU-minutes."]}}